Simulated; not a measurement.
{"formula": "BaMgF4", "space_group": "Cmc2_1", "property": "a first look at the mean thermal expansion and, from orthorhombic up, each axis's", "method": {"name": "quasi-harmonic phonons in a learned potential, starting from the crystal as relaxed in r²SCAN", "program": "the learned potential PET-OMAD", "settings": {"potential": "PET-OMAD"}, "run_in": "PET-OMAD", "by_quantity": ["bulk modulus: PET-OMAD, Reuss's bound at 300 K, on a structure that the potential relaxed and DFT didn't", "Grüneisen parameter: PET-OMAD, quasi-harmonic to first order, on a structure that the potential relaxed and DFT didn't, at 300 K", "heat capacity: PET-OMAD, quasi-harmonic to first order, at constant pressure, on a structure that the potential relaxed and DFT didn't, at 300 K", "linear thermal expansion: PET-OMAD, quasi-harmonic to first order, on a structure that the potential relaxed and DFT didn't, at 300 K; a mean over directions"], "in_general": "The potential, not DFT, relaxes the crystal, whose phonons are calculated with it pulled and pushed. Grüneisen's relation gives the expansion, at the volume of 0 K. A potential's phonons can change erratically with strain. Which axis expands most is often wrong. The potential gives the forces and stresses. Our own scripts relax the crystal and take its compliance and force constants by finite differences, phonopy interpolates those, and the scripts sum over the modes.", "caveats": ["In our test PET-OMAD ranked the axes rightly for only 11 of 22 crystals. It leaves out electrons, spins, defects, melting and other changes of phase, and any anharmonicity beyond the modes' shift with strain.", "This first-order formula was chosen here over the full quasi-harmonic one because it matched measured expansions better, and this crystal may have been among those compared."]}, "caution": "Some of these results are doubtful; see the notes after them.", "structure": {"cell": {"a": 4.126, "b": 14.478, "c": 5.817}, "sites": [["Ba", "4a", 0, 0.1479, 0], ["Mg", "4a", 0, 0.4141, 0.0365], ["F", "4a", 0, 0.079, 0.5452], ["F", "4a", 0, 0.3039, 0.2337], ["F", "4a", 0, 0.333, 0.7719], ["F", "4a", 0, 0.4754, 0.3462]], "relaxed_in": "r²SCAN", "starting_structure": "a measured one from the Crystallography Open Database"}, "values": {"mean_linear_thermal_expansion_at_300_K_by_a_learned_potential_in_10⁻⁶/K": 18.1, "mean_linear_thermal_expansion_from_300_to_1000_K_by_a_learned_potential_in_10⁻⁶/K": null, "mean_Grüneisen_parameter_at_300_K_by_a_learned_potential": 1.21, "thermal_pressure_coefficient_at_300_K_by_a_learned_potential_in_MPa/K": 3.0, "Reuss_bulk_modulus_at_300_K_by_a_learned_potential_in_GPa": "53.6 (and 56.8 at 0 K without vibrations)", "heat_capacity_at_constant_pressure_at_300_K_by_a_learned_potential_in_J/(K·mol_of_atoms)": 22.3, "thermal_expansion_along_a_at_300_K_by_a_learned_potential_in_10⁻⁶/K": 20.4, "thermal_expansion_along_b_at_300_K_by_a_learned_potential_in_10⁻⁶/K": 24.9, "thermal_expansion_along_c_at_300_K_by_a_learned_potential_in_10⁻⁶/K": 9.0}, "notes_on_the_results": {"notes": ["Thermal expansion, quasi-harmonic to first order, in the learned potential PET-OMAD, which learned PBEsol. The potential itself relaxed the crystal, to 14.52 Å³ per atom, and every value here is for that structure, which DFT didn't relax. The phonons are on a dense mesh, with the crystal pulled and pushed a little. The axes are those of its cell in Cmc2_1, with a = 4.09, b = 14.59 and c = 5.83 Å. The values along them are very unsure: the length of our pulls alone can part two equivalent directions by 10 × 10⁻⁶/K, as it did when hcp Zr was treated as orthorhombic. In our test PET-OMAD ranked the axes rightly for only 11 of 22 crystals. It leaves out electrons, spins, defects, melting and other changes of phase, and any anharmonicity beyond the modes' shift with strain.", "At 300 K the mean linear coefficient is 18.1 × 10⁻⁶/K: 20.4 along a, 24.9 along b and 9.0 along c. The mean coefficient is 10.2 at 100 K, 15.8 at 200 K, 19.1 at 400 K, 19.6 at 500 K and 20.1 at 700 K. By 1000 K its length along an axis has changed by over 1.7%, beyond which this first-order theory isn't trusted. At face value, and if the crystal stays solid, it gives an average of 19.8 from 300 to 1000 K, which isn't counted as a result. The modes and the stiffness are kept as at 0 K, so a real crystal's coefficient usually rises further when hot.", "At 300 K the coefficient is the mean Grüneisen parameter, 1.21, times the heat capacity, 2.48 J/(K cm³), over three times the bulk modulus, 55.3 GPa by Reuss's bound, all at the volume that zero-point motion gives at 0 K. The first two multiply to the thermal pressure coefficient, by which the pressure rises at fixed volume: 3.00 MPa/K.", "The lowest third of the modes, at 102 cm⁻¹ on average and with 49% of their kinetic energy on F, have a Grüneisen parameter of 1.42, and add 7.9 × 10⁻⁶/K to the mean coefficient. For the middle third (232 cm⁻¹, 84% on F) those are 0.99 and 5.1, and for the highest (388 cm⁻¹, 67% on F) 1.19 and 5.1.", "If the cell were held, the thermal pressure would grow by 4.14 along a, 2.85 along b and 2.87 along c, in MPa/K. The compliances that turn that into strain, at the volume of 0 K, are S₁₁ = 11.4, S₂₂ = 15.7, S₃₃ = 16.6, S₁₂ = −2.41, S₁₃ = −7.01 and S₂₃ = −3.42 per TPa.", "Zero-point motion changes the static crystal's volume by +1.03%, and warming to 300 K by a further +1.08%. That takes the bulk modulus from the static crystal's 56.8 GPa to 53.6. The heat capacity at 300 K is 21.9 J/(K·mol of atoms) at constant volume, and 22.3 at constant pressure."], "on_the_method": {"caveats": ["The phonons are on a dense mesh, with the crystal pulled and pushed a little. The axes are those of its cell in Cmc2_1, with a = 4.09, b = 14.59 and c = 5.83 Å. The values along them are very unsure: the length of our pulls alone can part two equivalent directions by 10 × 10⁻⁶/K, as it did when hcp Zr was treated as orthorhombic."]}}, "run_times": {"this_calculation": ["The learned potential PET-OMAD, relaxation (12 atoms): 13 s on 4 vCPUs (AMD EPYC).", "The learned potential PET-OMAD, relaxation, and quasi-harmonic phonons in supercells (12-atom unit cell): 2.2 min on 4 vCPUs (AMD EPYC).", "Together these used 9.8 vCPU-minutes."]}}